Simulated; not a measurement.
{"formula": "La2SnGe2", "space_group": "P4/mbm", "property": "relaxed structure and formation energy", "method": {"name": "r²SCAN", "program": "dft", "known_error": "On alloys and other crystals with few anions or none in our tests, it missed measured formation enthalpies by 0.05 eV per atom and volumes by 1.5% on average. Its competing phases and elements may have used any of our builds. Put on one zero, their energies agreed within 0.13 meV per atom in nine of ten, but about one magnetic run in fifty ended in another state."}, "notes": ["A learned potential took the relaxation's first steps, and DFT finished it. No distortion of lower symmetry was looked for, except any that an order of spins or orbitals brings, so the crystal may be unstable against one.", "The values with spin–orbit coupling rest on a further run, with no atom moved. All the others leave it out.", "The hull is built from a list of measured and predicted phases of these elements, in the same method. Most of those were relaxed by a learned potential and then loosely by DFT, which in a few left the potential's cell as it was.", "The states at the Fermi level are averaged over about 0.1 eV.", "The formation energy is relative to double hcp La, grey Sn and diamond Ge.", "Our list of phases has no other structure of this formula, so none was compared.", "r²SCAN puts grey tin, the reference for Sn, about 0.1 eV per atom too far below white tin, the metal (against the real difference in Mehl et al., arXiv:2010.07168). So a metal's formation energy can be about 0.1 eV too high for each Sn atom, as our fit to measured intermetallics also finds, with a wide scatter. That changes its energy above the hull only where elemental Sn is a competing phase."], "values": {"formation_energy_eV_per_atom": -0.871, "energy_above_hull_meV_per_atom": 0, "cohesive_energy_eV_per_atom": 4.65, "band_gap_eV": 0.0, "states_at_fermi_level_per_eV_per_atom": 0.43, "unenhanced_sommerfeld_coefficient_mJ_per_K2_per_mol_of_atoms": 1.01, "density_g_per_cm3": 6.76, "volume_Å3_per_atom": 26.64, "magnetic_order": "none", "formation_energy_with_spin_orbit_eV_per_atom": -0.872, "band_gap_with_spin_orbit_eV": 0.0, "states_at_fermi_level_with_spin_orbit_per_eV_per_atom": 0.43, "dimensions_of_bonding": 3, "is_polar": false, "nearest_neighbours_Å": {"Ge–Ge": 2.53, "Sn–Ge": 3.09, "La–Ge": 3.15}, "neighbours": {"La": "6 Ge (2 at 3.15 and 4 at 3.24 Å), 4 Sn at 3.61 Å and 5 La (1 at 3.94 and 4 at 4.00 Å)", "Sn": "4 Ge at 3.09 Å and 8 La at 3.61 Å", "Ge": "1 Ge at 2.53 Å, 2 Sn at 3.09 Å and 6 La (2 at 3.15 and 4 at 3.24 Å)"}, "lowest_mixture_of_other_formulas": [{"formula": "La3Ge5", "space_group": "Fdd2", "share_of_atoms": 0.64, "formation_energy_eV_per_atom": -0.855, "structure_is_from": "the Materials Project"}, {"formula": "La3Sn4", "space_group": "Cmcm", "share_of_atoms": 0.28, "formation_energy_eV_per_atom": -0.861, "structure_is_from": "the Materials Project"}, {"formula": "LaSn", "space_group": "Cmcm", "share_of_atoms": 0.08, "formation_energy_eV_per_atom": -0.919, "structure_is_from": "the Materials Project"}], "energy_above_that_mixture_meV_per_atom": -9}, "structure": {"cell": {"a": 7.706, "c": 4.485}, "sites": [["La", "4g", 0.1809, 0.6809, 0], ["Sn", "2b", 0, 0, 0.5], ["Ge", "4h", 0.384, 0.884, 0.5]], "relaxed_in": "r²SCAN", "before_relaxation": {"source": "a calculated one from the Open Quantum Materials Database", "space_group": "P4/mbm", "cell": {"a": 7.695, "c": 4.488}, "sites": [["La", "4g", 0.1804, 0.6804, 0], ["Sn", "2b", 0, 0, 0.5], ["Ge", "4h", 0.3823, 0.8823, 0.5]]}}, "notes_on_the_results": {"notes": ["The relaxed crystal is itself among the listed phases, one from OQMD.", "No lower state came from starting with parallel spins."]}, "run_times": {"relaxation_and_ground_state": ["The learned potential PET-MAD, first guess at the structure, which DFT may not use (10 atoms): 12 s on 4 vCPUs (AMD EPYC).", "r²SCAN single point, 5 runs (10 atoms): from 10 s (128 k-points, light settings) to 21 s (350 k-points) on 4 vCPUs (AMD EPYC), summing to 76 s.", "r²SCAN relaxation (10 atoms, 160 k-points, 5 steps): 10 s on 16 vCPUs (AMD EPYC).", "r²SCAN single point with band energies (10 atoms, 160 k-points, bands at 90 k-points): 12 s on 16 vCPUs (AMD EPYC).", "r²SCAN single point with density of states (10 atoms, 64 k-points, 512-point k-mesh for the density of states): 19 s on 4 vCPUs (AMD EPYC).", "r²SCAN+SOC single point with density of states (10 atoms, 64 k-points, 512-point k-mesh for the density of states): 33 s on 16 vCPUs (AMD EPYC).", "Together these used 22 vCPU-minutes."]}}